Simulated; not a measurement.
{"material": "Al0.75Sc0.25N with Y on 8.33% of the cation sites, as a (0001) film at +2% biaxial strain", "series": ["Wurtzites with 4 Y on cation sites, in a cell of 48 formula units, as a film at +2% strain: the host changes", "Al0.75Sc0.25N with 4 X on cation sites, in a cell of 48 formula units, as a film at +2% strain: the element X changes", "Al0.75Sc0.25N with 4 Y on cation sites, in a cell of 48 formula units, as a film: the strain changes", "Al0.75Sc0.25N with n Y on cation sites, in a cell of 48 formula units, as a film at +2% strain: the number n changes"], "method": "Plane-wave PAW DFT in our DFT code, with static nuclei, in a neutral periodic cell of 48 formula units, Al32Sc12Y4N48. Structures were searched with the learned potential PET-MAD, which also proposed the steps, and relaxed on r²SCAN+rVV10's forces at the k-point (¼, ¼, ¼). Values in r²SCAN, PBEsol and LDA are each relaxed again in that functional, on its own lattice, and HSE06's are single points on the r²SCAN+rVV10 structures. Energies, gaps and charges are taken on four k-points that include Γ, after a search for lower electronic states, which also tries spin in the main method, and in the others if the gap is narrow. A gap is between the last filled and the first empty level there, a defect's included. The smooth cutoff is centred at 570 eV, or 510 eV in HSE06. The film is a bulk cell with no surfaces, whose plane is held at this strain from the same composition's stress-free wurtzite phase (positive is tensile). Its height is free. The cations are in one fixed quasi-random arrangement. Coordinations are Hoppe's effective ones, with their weighted bond lengths. The layered structure is the wurtzite's own cell, relaxed with each column's mean buckling held at zero, so it needn't be a minimum. Two cells' levels are lined up by the mean electrostatic potential at their N atoms. There is no vibrational, surface or interface energy.", "known_errors": ["The checks against measurements give mean differences, for r²SCAN+rVV10 unless another method is named. Our marks were set beforehand. A value's is in brackets, and changes between compositions or stresses have to be within 50% of their size, with 80% going the right way.", "The lattice constant a, against AlScN and GaScN films: 0.8% off on 13 values (mark 1%); the changes are 31% off; 9 of 9 go the right way. This met our marks.", "The ratio c/a, against AlScN, AlBN, GaScN and ZnMgO films: 0.9% off on 20 values (mark 1.5%); the changes are 33% off; 12 of 12 go the right way. This met our marks.", "The HSE06 gap, against AlScN, AlBN, AlYN and ZnMgO films: 12% off on 13 values (mark 10%); the changes are 39% off; 7 of 8 go the right way. This missed our marks.", "The dopant's share past which rock salt is lower than wurtzite, against where it first appears in films: 33% off on 4 values (mark 25%). This missed our marks. It's 49% against 35 to 40% in AlScN, 37% against 58% in ZnMgO, and 19% against 30% in AlCrN.", "Other dopants weren't checked, nor the effects of vacancies or strain.", "VASP's r²SCAN+rVV10 differs by 1% on 7 energies (of 339 meV per formula unit on average).", "In undoped crystals, on 33 energies (of 350 meV per formula unit on average), the differences from the RPA are 3% for r²SCAN+rVV10, 5% for r²SCAN, 9% for PBEsol, 6% for LDA and 4% for HSE06.", "A doped cell's stress-free phases are searched twice, the second time harder. So a lower form may remain.", "Another quasi-random arrangement of the dopants changed 36 energies between phases by 5% on average, and 27 meV per formula unit at most."], "energy_over_the_wurtzite_phase_meV_per_formula_unit": {"layered hexagonal (held flat)": {"r²SCAN+rVV10": 159.4, "r²SCAN": 168.9, "PBEsol": 120.4, "LDA": 115.9, "HSE06": 156.8, "methods_agree_on_the_sign": "yes"}}, "lowest_of_these": {"r²SCAN+rVV10": "wurtzite", "r²SCAN": "wurtzite", "PBEsol": "wurtzite", "LDA": "wurtzite", "HSE06": "wurtzite"}, "changes": {"from": "Al0.75Sc0.25N with Y on 8.33% of the cation sites, as a (0001) film at 0% biaxial strain", "the layered hexagonal (held flat) phase's energy over the wurtzite phase's, in meV per formula unit": {"r²SCAN+rVV10": -115.5, "r²SCAN": -114.5, "PBEsol": -109.8, "LDA": -112.8, "HSE06": -113.7, "methods_agree_on_the_sign": "yes"}, "the wurtzite phase's gap, in eV": {"r²SCAN+rVV10": -0.32, "r²SCAN": -0.3, "PBEsol": -0.38, "LDA": -0.4, "HSE06": -0.36, "methods_agree_on_the_sign": "yes"}, "the wurtzite phase's last filled and first empty levels, in eV": {"HSE06": [0.23, -0.13]}}, "phases": {"wurtzite": {"search": "PET-MAD relaxed 17 starts, of which 17 kept this phase, and r²SCAN+rVV10 refined 1.", "r²SCAN+rVV10": {"a_A": 3.349, "c_A": 4.911, "c_over_a": 1.466, "mean_u": 0.4067, "least_and_most_buckling_of_a_column_A": [0.2, 0.57], "volume_per_cation_site_A3": 23.86, "by_element": {"Al": {"coordination": 3.9, "bond_A": 1.924, "bader_charge_e": 2.49}, "Y": {"coordination": 4.2, "bond_A": 2.229, "bader_charge_e": 1.98}, "Sc": {"coordination": 4.1, "bond_A": 2.107, "bader_charge_e": 1.89}, "N": {"coordination": 3.7, "bond_A": 1.967, "bader_charge_e": -2.3}}, "mean_stress_in_the_plane_GPa": 5.4}, "r²SCAN": {"a_A": 3.353, "c_A": 4.929}, "PBEsol": {"a_A": 3.356, "c_A": 4.878}, "LDA": {"a_A": 3.331, "c_A": 4.824}, "gap_eV": {"r²SCAN+rVV10": 3.31, "r²SCAN": 3.36, "PBEsol": 2.79, "LDA": 2.73, "HSE06": 4.14}}, "layered hexagonal (held flat)": {"r²SCAN+rVV10": {"a_A": 3.349, "c_A": 4.47, "c_over_a": 1.335, "mean_u": 0.5, "least_and_most_buckling_of_a_column_A": [0.0, 0.0], "volume_per_cation_site_A3": 21.72, "by_element": {"Al": {"coordination": 3.9, "bond_A": 1.912, "bader_charge_e": 2.51}, "Y": {"coordination": 4.7, "bond_A": 2.187, "bader_charge_e": 1.93}, "Sc": {"coordination": 4.5, "bond_A": 2.078, "bader_charge_e": 1.87}, "N": {"coordination": 3.9, "bond_A": 1.959, "bader_charge_e": -2.3}}, "mean_stress_in_the_plane_GPa": -13.3}, "r²SCAN": {"a_A": 3.353, "c_A": 4.485}, "PBEsol": {"a_A": 3.356, "c_A": 4.447}, "LDA": {"a_A": 3.331, "c_A": 4.4}, "gap_eV": {"r²SCAN+rVV10": 1.83, "r²SCAN": 1.87, "PBEsol": 1.42, "LDA": 1.36, "HSE06": 2.59}, "last_filled_and_first_empty_levels'_shifts_from_the_wurtzite_phase_eV": {"HSE06": [1.07, -0.48]}}}, "r²SCAN+rVV10_structure_of_the_wurtzite_phase": {"cell_A": [[10.048, 0.0, 0.0], [0.0, 11.603, 0.0], [0.0, 0.0, 9.822]], "fractional_positions": {"Al": "0.0000 0.0025 0.0042; 0.1618 0.2472 0.0115; 0.9997 0.1585 0.2533; 0.1633 0.4032 0.2561; 0.9937 0.9980 0.5031; 0.1539 0.2442 0.4991; 0.9962 0.1519 0.7541; 0.0025 0.4900 0.0138; 0.1592 0.9233 0.2574; 0.9973 0.5046 0.5024; 0.1569 0.7558 0.5154; 0.9886 0.6717 0.7552; 0.1589 0.9210 0.7493; 0.3342 0.1724 0.2656; 0.5052 0.4074 0.2657; 0.5116 0.2445 0.5033; 0.3308 0.4939 0.0204; 0.5011 0.7598 0.0010; 0.5085 0.9254 0.2577; 0.5088 0.7583 0.5051; 0.5008 0.9166 0.7491; 0.8415 0.2399 0.0087; 0.6669 0.1605 0.2567; 0.6727 0.9974 0.5082; 0.8351 0.2337 0.5003; 0.6756 0.1564 0.7500; 0.8319 0.7621 0.9994; 0.8308 0.9265 0.2556; 0.6713 0.5072 0.5062; 0.8347 0.7550 0.5092; 0.6712 0.6856 0.7513; 0.8397 0.9172 0.7512", "Y": "0.1685 0.4140 0.7475; 0.0008 0.6739 0.2389; 0.8370 0.4050 0.7357; 0.6638 0.5077 0.9850", "Sc": "0.1641 0.7542 0.9758; 0.3254 0.0021 0.0068; 0.4979 0.2487 0.9941; 0.3323 0.9931 0.4816; 0.3295 0.1583 0.7318; 0.4999 0.4168 0.7274; 0.3360 0.6801 0.2376; 0.3313 0.5029 0.4724; 0.3423 0.6732 0.7379; 0.6715 0.9966 0.9889; 0.8314 0.4047 0.2503; 0.6639 0.6770 0.2485", "N": "0.9991 0.0007 0.1991; 0.1657 0.2413 0.2077; 0.9977 0.1581 0.4440; 0.1483 0.4073 0.4544; 0.9979 0.9955 0.6951; 0.1455 0.2305 0.6885; 0.0018 0.1638 0.9517; 0.1676 0.4147 0.9774; 0.0097 0.4848 0.2062; 0.1764 0.7759 0.1851; 0.9980 0.6706 0.4657; 0.1453 0.9106 0.4495; 0.0005 0.5217 0.6933; 0.1510 0.7575 0.7170; 0.9807 0.6559 0.9593; 0.1532 0.9293 0.9403; 0.3330 0.0068 0.2319; 0.5020 0.2464 0.2145; 0.3337 0.1803 0.4622; 0.5189 0.4094 0.4637; 0.3311 0.9813 0.6974; 0.5187 0.2365 0.6977; 0.3173 0.1722 0.9476; 0.4749 0.4169 0.9420; 0.3347 0.4847 0.2247; 0.5010 0.7735 0.1938; 0.3317 0.6914 0.4626; 0.5203 0.9146 0.4493; 0.3389 0.5087 0.6779; 0.5167 0.7624 0.6954; 0.3479 0.6574 0.9680; 0.4916 0.9131 0.9412; 0.6666 0.0041 0.2034; 0.8335 0.2285 0.2032; 0.6693 0.1591 0.4504; 0.8323 0.4123 0.4737; 0.6692 0.9945 0.7069; 0.8370 0.2165 0.6891; 0.6825 0.1713 0.9426; 0.8521 0.4002 0.9708; 0.6542 0.4969 0.2129; 0.8235 0.7751 0.1908; 0.6710 0.6705 0.4605; 0.8326 0.9178 0.4515; 0.6643 0.5242 0.7096; 0.8347 0.7582 0.7020; 0.6672 0.6979 0.9478; 0.8519 0.9165 0.9426"}}, "run_times": ["one phase's search with PET-MAD, and its r²SCAN+rVV10 relaxations in our DFT code, 2 runs (96 atoms): 111 to 178 s each on 8 vCPUs (AMD EPYC).", "one phase's r²SCAN+rVV10 relaxations in our DFT code as a clamped film, with starts and steps from PET-MAD (96 atoms): 138 s on 8 vCPUs (AMD EPYC).", "one route's r²SCAN+rVV10 relaxations and elastic bands in our DFT code, with starts and steps from PET-MAD (96 atoms): 1,014 s on 8 vCPUs (Intel Xeon).", "r²SCAN+rVV10 single points in our DFT code, with a search for lower electronic states and Bader charges (96 atoms): 422 s on 8 vCPUs (AMD EPYC).", "the phases, bands and saddle relaxed again in r²SCAN, in our DFT code, with steps from PET-MAD (96 atoms): 451 s on 8 vCPUs (AMD EPYC).", "r²SCAN single points in our DFT code, with a search for lower electronic states (96 atoms): 402 s on 8 vCPUs (Intel Xeon).", "the phases, bands and saddle relaxed again in PBEsol, in our DFT code, with steps from PET-MAD (96 atoms): 604 s on 8 vCPUs (AMD EPYC).", "PBEsol single points in our DFT code, with a search for lower electronic states (96 atoms): 107 s on 8 vCPUs (Intel Xeon).", "the phases, bands and saddle relaxed again in LDA, in our DFT code, with steps from PET-MAD (96 atoms): 447 s on 8 vCPUs (Intel Xeon).", "LDA single points in our DFT code, with a search for lower electronic states (96 atoms): 72 s on 8 vCPUs (Intel Xeon).", "HSE06 single points in our DFT code, with a search for lower electronic states (96 atoms): 25 s on one H100."]}